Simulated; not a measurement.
{"formula": "Mg6AuSn2", "space_group": "Immm", "property": "plasma frequency and Fermi velocity", "method": {"name": "r²SCAN", "program": "The DFT code and BoltzTraP2 26.3.1", "known_error": "In our tests on 28 metals, its plasma frequencies missed the measured ones by 13% in the median and were mostly too high, most of all in the magnets Fe and FeSn, at 1.7 and 2.6 times the measured."}, "notes": ["BoltzTraP2 interpolated the bands from 1173 irreducible k-points. The sums over the Fermi surface are at 300 K, without spin–orbit coupling. The plasma frequency is Drude's, unscreened. All electrons are taken to have one mean free path λ, which isn't calculated. Correlations that make electrons heavier are left out."], "structure": {"cell": {"a": 4.686, "b": 6.696, "c": 14.071}, "sites": [["Mg", "4g", 0, 0.2276, 0], ["Mg", "8l", 0, 0.2592, 0.3423], ["Au", "2b", 0, 0.5, 0.5], ["Sn", "4j", 0.5, 0, 0.3332]], "relaxed_in": "r²SCAN", "starting_structure": "a calculated one from the Alexandria database"}, "values": {"plasma_frequency_eV": 4.45, "rms_fermi_velocity_1e5_m_per_s": 6.82, "resistivity_times_mean_free_path_1e-16_ohm_m2": 18.0, "lowest_plasma_frequency_eV": 4.16, "highest_plasma_frequency_eV": 4.69, "resistivity_times_mean_free_path_along_best_axis_1e-16_ohm_m2": 16.4, "resistivity_times_mean_free_path_along_worst_axis_1e-16_ohm_m2": 20.3}, "ground_state": {"method": "r²SCAN", "program": "dft", "energy_above_hull_meV_per_atom": 58, "magnetic_order": "none"}, "notes_on_the_results": {"notes": ["The plasma frequency is 4.69 eV along c, 4.49 along a and 4.16 along b, with a root mean square of 4.45. On their own k-mesh, these sums have 0.40 states per eV and atom at the Fermi level.", "The resistivity times λ is 16.4 × 10⁻¹⁶ Ω m² along c, 17.8 along a and 20.3 along b, with a harmonic mean of 18.0."]}, "run_times": {"this_property": ["r²SCAN single point with band energies (9 atoms, 192 k-points, bands at 65 k-points): 17 s on 4 vCPUs (AMD EPYC).", "r²SCAN single point with band energies, 6 runs (9 atoms, 192 k-points): from 9 s (bands at 320 k-points) to 22 s (bands at 1,173 k-points) on 16 vCPUs (AMD EPYC), summing to 79 s.", "BoltzTraP2, band interpolation and Boltzmann transport, 4 runs (9 atoms, 4 bands): from 7 s (65 irreducible k-points) to 15 s (1,173 irreducible k-points) on 4 vCPUs (AMD EPYC), summing to 38 s.", "Together these used 25 vCPU-minutes."]}}